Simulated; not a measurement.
{"formula": "Sc3Hf3FeAs2", "space_group": "P-62m", "property": "magnetic ground state among collinear orders", "method": {"name": "r²SCAN", "program": "dft", "known_error": "On metals of V to Ni other than oxides and halides in our tests, it told rightly whether a magnet has a net moment or is an antiferromagnet in 82 of 96, made strong magnets' net moments 14% too large on average, and gave moments to 13 of 22 that have no magnetic order. Its competing phases and elements may have used any of our builds. Put on one zero, their energies agreed within 0.13 meV per atom in nine of ten, but about one magnetic run in fifty ended in another state."}, "notes": ["The moments are spins alone, and a site's is that within a sphere whose radius is about 0.4 of its atom's shortest bond.", "The values with spin–orbit coupling rest on a further run, with no atom moved and the spins started along c. All the others leave it out.", "The polarisation is averaged over about 0.1 eV.", "Moments that are too large can reverse the polarisation's sign, as they do in iron.", "r²SCAN puts the magnetic metals Cr, Fe and Co too low in energy beside many of their compounds, so one that has been made can seem unstable, most of all where that element is among its competing phases.", "In our tests r²SCAN made most magnetic metals' net moments too large, a few by over half. A weak moment can be several times too large, and even a large one may not be real."], "caution": "Some of these results are doubtful; see the notes after them.", "structure": {"cell": {"a": 7.332, "c": 3.805}, "sites": [["Sc", "3f", 0.4078, 0, 0], ["Hf", "3g", 0.7607, 0, 0.5], ["Fe", "1a", 0, 0, 0], ["As", "2d", "1/3", "2/3", 0.5]], "relaxed_in": "r²SCAN", "starting_structure": "a calculated one from the Open Quantum Materials Database"}, "values": {"magnetic_order": "ferromagnetic", "kind_of_order_is_decided_in_this_method": true, "net_moment_μB_per_formula_unit": 3.24, "magnetisation_T": 0.21, "site_moments_μB": {"Sc": 0.18, "Hf": 0.05, "Fe": 1.94}, "spin_polarisation_at_fermi_level_percent": 18, "with_spin_orbit": {"sizes_of_spin_moments_μB": {"Sc": 0.17, "Fe": 1.93}, "net_spin_moment_μB_per_formula_unit": 3.1}, "without_it_on_the_same_k_points": {"sizes_of_spin_moments_μB": {"Sc": 0.17, "Fe": 1.93}, "net_spin_moment_μB_per_formula_unit": 3.13}, "list_of_orders": [{"order": "parallel spins", "energy_meV_per_magnetic_atom": 0}, {"order": "spins opposed in none of the Fe–Fe pairs at 3.80 Å and 1/3 at 7.33 Å", "energy_meV_per_magnetic_atom": 25}, {"order": "spins opposed in none of the Fe–Fe pairs at 3.80 Å and 2/3 at 7.33 Å", "energy_meV_per_magnetic_atom": 53}, {"order": "spins opposed in all of the Fe–Fe pairs at 3.80 Å and 2/3 at 7.33 Å", "energy_meV_per_magnetic_atom": 156}]}, "ground_state": {"method": "r²SCAN", "program": "dft", "energy_above_hull_meV_per_atom": 79}, "notes_on_the_results": {"notes": ["By their coarse meshes of k-points, the list's energies can be several meV off.", "This is the lowest state found from ten collinear starts. The list's distances and energies, per Fe, are from rougher runs with fewer k-points, on the structure relaxed from parallel spins. With the two compared states relaxed and with the full k-points, the best other state of short period (spins opposed in none of the pairs at 3.80 Å and 2/3 at 7.33 Å) lies 53 meV per Fe higher. An order that turns over less often, as with two layers up and two down, or unevenly, as with one spin in four, lies closer to parallel spins, at +26 meV per Fe with the full k-points, but isn't counted as the best other state. The list leaves out further states, from +161 up."]}}